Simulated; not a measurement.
{"formula": "Li2Po", "space_group": "Fm-3m", "property": "orbital make-up of the electronic states", "method": {"name": "r²SCAN+rVV10, with Löwdin's projections of the states", "program": "our DFT code", "known_error": "In our tests on 61 crystals, our DFT code and VASP agreed within 0.05 eV on a centre and 1 point on a share nine times in ten, but another choice of orbitals often changes a share by 10 to 60% of itself, and typically moves a centre by 0.1 eV, or by 0.3 for an early metal's d and 0.7 for a metal's p."}, "notes": ["Our DFT code projects the states on free atoms' orbitals, made orthogonal by Löwdin's method, and our own script averages over energy, so counts and shares are approximate.", "A shell's centre is the mean energy of the middle 80% of its filled states, over all its element's atoms, and its marks are the means around their 10% and 90% points. Its count includes its share of the bonds, so a formally empty shell has one too.", "Energies are from the valence-band top, and states are counted down to −17 eV. A shell may have gaps between its marks, so its centre is a mean and needn't be a level. Weight in a distant band can pull a mark far out, and the centre too.", "The shares of the highest filled and the lowest empty state are means over any states that are degenerate with them. Those within 0.3 eV can differ, since a flatter band nearby can outweigh that state.", "These states are calculated without spin–orbit coupling, which would split Po 6p.", "The remaining notes are on the crystal's structure and ground state.", "Nearly all the compounds of Po from which the hull is built are copies of like elements' compounds, so a missing competing phase is likelier than usual.", "Without spin–orbit coupling, the gap in r²SCAN+rVV10 of a compound of Pb, Bi or Po can be far wider than the real one, as it is in PbTe and Bi₂Te₃.", "With spin–orbit coupling a gap in r²SCAN+rVV10 is usually too narrow, so it needn't be nearer the real one than the gap without."], "caution": "Some of these results are doubtful; see the notes after them.", "values": {"filled_shells": {"Po 6p": {"electrons_per_atom": 5.3, "centre_eV": -1.45, "lower_mark_eV": -2.5, "upper_mark_eV": -0.5}}, "shares_within_0.3_eV_of_the_valence_band_top_percent": {"Po 6p": 98, "the rest": 2}, "shares_within_0.3_eV_of_the_conduction_band_bottom_percent": {"Po 6p": 2, "the rest": 98}, "shares_of_the_highest_filled_state_percent": {"Po 6p": 99, "the rest": 1}, "shares_of_the_lowest_empty_state_percent": {"the rest": 100}}, "structure": {"cell": {"a": 6.674}, "sites": [["Li", "8c", 0.25, 0.25, 0.25], ["Po", "4a", 0, 0, 0]], "relaxed_in": "r²SCAN+rVV10", "starting_structure": "a guess, made by putting other elements into another crystal's structure, with its cell estimated from like compounds, by learned potentials and a fit to DFT's volumes"}, "ground_state": {"method": "r²SCAN+rVV10", "program": "our DFT code", "energy_above_hull_meV_per_atom": 0, "magnetic_order": "none"}, "notes_on_the_results": {"notes": ["The rest of the states lies in shells that aren't named, such as most elements' outer s, or in no orbital, as between the atoms. At the conduction-band bottom it is so large that the named shells are a poor description. Most metals' empty p shells aren't projected on, so their neighbours' counts and shares take in part of that weight."]}, "run_times": {"this_property": ["Our DFT code, r²SCAN+rVV10 single point with density of states (3 atoms, 7×7×7 k-mesh, 15×15×15 k-mesh for the density of states): 12 s on 4 vCPUs (Intel Xeon)."]}}